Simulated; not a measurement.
{"formula": "InSbTe3", "space_group": "P2_1/m", "property": "phonon spectrum", "method": {"name": "harmonic phonons by finite displacements in r²SCAN+rVV10", "program": "The DFT code for the forces and phonopy 4.13 for the interpolation, with our own scripts for the force constants and sums", "known_error": "In our tests on crystals that r²SCAN makes metals without moments, the entropy at 298 K was typically 2% from the measured one and at worst 13% too low (13 crystals), the highest optical frequency at Γ, without any longitudinal shift, typically 4% and at worst 14% (14), and the zone's boundary wasn't tested."}, "notes": ["The force constants are from frozen waves at 8 distinct wavevectors, on a superlattice that is at least 8 Å across. The softest waves were calculated again with more k-points.", "The electrons are smeared by 0.15 eV, which weakens any anomaly that comes from the Fermi surface.", "The sums over the modes are given whether or not the crystal survives to each temperature, and leave out anharmonicity, thermal expansion and the electrons' part.", "The k-points can move a metal's low modes far: in our tests a denser mesh raised one by half in one metal, and made a large imaginary one real in another.", "An instability that the Fermi surface causes between the calculated wavevectors could be missed, as could a weak one to a uniform strain.", "The Debye temperature is that of a Debye spectrum with the same mean frequency, and can lie far from the usual one, which rests on the sound waves.", "Wavevectors q are in the reciprocal axes of the conventional cell.", "The values leave out spin–orbit coupling."], "caution": "Some of these results are doubtful; see the notes after them.", "structure": {"cell": {"a": 7.307, "b": 4.265, "c": 10.374, "beta": 89.34}, "sites": [["In", "2e", 0.0833, 0.25, 0.1871], ["Sb", "2e", 0.4122, 0.25, 0.8083], ["Te", "2e", 0.0808, 0.25, 0.6554], ["Te", "2e", 0.4186, 0.25, 0.3479], ["Te", "2e", 0.7631, 0.25, -0.0044]], "relaxed_in": "r²SCAN+rVV10", "starting_structure": "a calculated one from the Alexandria database"}, "values": {"has_imaginary_modes": false, "highest_frequency_cm-1": 176, "optical_frequencies_at_gamma_cm-1": [35, 39, 39, 47, 51, 63, 65, 68, 72, 72, 82, 85, 90, 104, 107, 109, 109, 109, 115, 120, 122, 126, 128, 144, 157, 163, 174], "frequencies_at_zone_boundary_cm-1": {"q = (0, 0, 1/2)": [15, 16, 27, 30, 35, 42, 45, 55, 61, 62, 65, 70, 73, 84, 88, 89, 104, 106, 108, 110, 113, 116, 122, 123, 125, 130, 142, 161, 168, 176], "q = (1/2, 0, 0)": [32, 33, 37, 40, 44, 48, 54, 54, 56, 67, 69, 70, 71, 74, 79, 95, 102, 104, 109, 111, 113, 116, 122, 124, 132, 141, 145, 149, 154, 158], "q = (1/2, 0, 1/2)": [32, 34, 36, 39, 42, 43, 51, 52, 56, 67, 72, 72, 74, 75, 78, 95, 102, 105, 109, 111, 113, 116, 122, 124, 131, 138, 144, 146, 154, 159], "q = (1/2, 1/2, 0)": [41, 41, 43, 43, 51, 51, 65, 65, 70, 70, 72, 72, 85, 85, 95, 95, 102, 102, 106, 106, 116, 116, 126, 126, 130, 130, 143, 143, 161, 161], "q = (1/2, 1/2, 1/2)": [41, 41, 44, 44, 54, 54, 62, 62, 66, 66, 75, 75, 86, 86, 95, 95, 102, 102, 106, 106, 117, 117, 127, 127, 130, 130, 143, 143, 164, 164], "q = (0, 1/2, 0)": [44, 44, 51, 51, 59, 59, 65, 65, 69, 69, 71, 71, 79, 79, 101, 101, 104, 104, 106, 106, 115, 115, 129, 129, 131, 131, 138, 138, 146, 146], "q = (0, 1/2, 1/2)": [46, 46, 48, 48, 57, 57, 67, 67, 70, 70, 71, 71, 77, 77, 99, 99, 104, 104, 108, 108, 115, 115, 129, 129, 130, 130, 139, 139, 145, 145]}, "dispersion_cm-1": {"(ζ, 0, 0)": {"ζ = 0": [0, 0, 0, 35, 39, 39, 47, 51, 63, 65, 68, 72, 72, 82, 85, 90, 104, 107, 109, 109, 109, 115, 120, 122, 126, 128, 144, 157, 163, 174], "ζ = 1/4*": [4, 19, 30, 38, 42, 45, 49, 52, 52, 66, 68, 71, 76, 81, 83, 92, 105, 105, 109, 110, 115, 118, 121, 122, 125, 128, 146, 155, 161, 165], "ζ = 1/2": [32, 33, 37, 40, 44, 48, 54, 54, 56, 67, 69, 70, 71, 74, 79, 95, 102, 104, 109, 111, 113, 116, 122, 124, 132, 141, 145, 149, 154, 158]}, "(0, ζ, 0)": {"ζ = 0": [0, 0, 0, 35, 39, 39, 47, 51, 63, 65, 68, 72, 72, 82, 85, 90, 104, 107, 109, 109, 109, 115, 120, 122, 126, 128, 144, 157, 163, 174], "ζ = 1/4*": [31, 34, 41, 44, 48, 55, 59, 63, 64, 65, 73, 78, 82, 88, 91, 95, 106, 107, 107, 110, 116, 117, 121, 124, 129, 130, 138, 144, 150, 155], "ζ = 1/2": [44, 44, 51, 51, 59, 59, 65, 65, 69, 69, 71, 71, 79, 79, 101, 101, 104, 104, 106, 106, 115, 115, 129, 129, 131, 131, 138, 138, 146, 146]}, "(0, 0, ζ)": {"ζ = 0": [0, 0, 0, 35, 39, 39, 47, 51, 63, 65, 68, 72, 72, 82, 85, 90, 104, 107, 109, 109, 109, 115, 120, 122, 126, 128, 144, 157, 163, 174], "ζ = 1/4*": [10, 11, 18, 33, 37, 41, 46, 53, 62, 64, 67, 70, 73, 83, 86, 90, 104, 107, 108, 110, 111, 116, 121, 122, 125, 129, 143, 159, 165, 175], "ζ = 1/2": [15, 16, 27, 30, 35, 42, 45, 55, 61, 62, 65, 70, 73, 84, 88, 89, 104, 106, 108, 110, 113, 116, 122, 123, 125, 130, 142, 161, 168, 176]}}, "density_of_states": {"bin_width_cm-1": 10, "percent_of_modes": [0, 1, 2, 5, 9, 8, 9, 8, 7, 4, 11, 9, 12, 3, 6, 5, 1, 0]}, "mean_frequency_cm-1": 92, "mean_frequency_by_element_cm-1": {"In": 91, "Sb": 96, "Te": 91}, "debye_temperature_of_the_mean_frequency_K": 176, "widest_gap_cm-1": 0, "zero_point_energy_meV_per_atom": 17.1, "vibrational_free_energy_meV_per_atom": {"50 K": 15, "100 K": 7, "200 K": -26, "298 K": -70, "600 K": -250, "1000 K": -549}, "vibrational_entropy_J_per_K_mol_atoms": {"50 K": 9.8, "100 K": 22.5, "200 K": 38.4, "298 K": 48.0, "600 K": 65.3, "1000 K": 78.0}, "isochoric_heat_capacity_J_per_K_mol_atoms": {"50 K": 14.5, "100 K": 21.3, "200 K": 23.9, "298 K": 24.5, "600 K": 24.8, "1000 K": 24.9}, "isochoric_specific_heat_at_298_K_J_per_g_K": 0.198, "mean_on_site_force_constant_N_per_m": {"In": 68, "Sb": 79, "Te": 71}, "rms_displacement_along_one_axis_at_298_K_Å": null, "rms_displacement_along_one_axis_at_0_K_Å": null, "rms_displacement_by_axis_at_298_K_Å": null}, "ground_state": {"method": "r²SCAN+rVV10", "program": "dft", "energy_above_hull_meV_per_atom": 13, "magnetic_order": "none"}, "notes_on_the_results": {"notes": ["No mode is imaginary at the wavevectors that were calculated. Between them the interpolation dips to 13i cm⁻¹ in a few modes, which is probably its own error. Calculated directly at q = (1/5, 0, −1/5), where it gave 12i, the lowest mode is 16 cm⁻¹.", "The zone's boundary is listed only where a wave doubles the cell. The softest mode there has 60% of its kinetic energy on Te, 21% on Sb and 19% on In, and moves the atoms mostly along a.", "The spectrum has no gap wider than 6 cm⁻¹.", "The displacements are unsettled and may be far off, and the sums at 50 to 200 K are less sure than the rest, since they rest on the longest waves, which the interpolation makes too soft.", "It's calculated as a metal, without LO–TO splitting, so if the real crystal has a gap, the top of each band of modes may be too low.", "The dispersion's lines are in the reciprocal axes of the conventional cell, and run from Γ up to the wave that doubles the primitive cell. A point with * is interpolated, which is least sure for the lowest branches, and can make a real mode imaginary. On a superlattice under 10 Å across, a low mode with * can be off by half or more, as one was in our test of HfVGe. Here the interpolation may well make the lowest modes too soft.", "The remaining notes are on the crystal's structure and ground state.", "The crystal's relaxation moved far from the starting structure.", "The ground state's bands, in r²SCAN+rVV10, touch or overlap only slightly, and that functional can close a real gap."]}, "run_times": {"this_property": ["r²SCAN+rVV10 single point, 105 runs: from 11 s (10 atoms, 192 k-points) to 2.5 min (50 atoms, 42 k-points) on 16 vCPUs, summing to 97 min.", "phonopy, phonon spectrum and thermal properties from given force constants (10 atoms): 2 s on 4 vCPUs (AMD EPYC).", "phonopy, phonon density of states from given force constants (10 atoms): 1 s on 4 vCPUs (AMD EPYC).", "phonopy, phonon dispersion from given force constants (10 atoms): 1 s on 4 vCPUs (AMD EPYC).", "Together these used 26 vCPU-hours."]}}